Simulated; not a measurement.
{"formula": "SrBr2", "space_group": "Pnma", "property": "Seebeck coefficient against doping and temperature", "of": {"carriers": "holes"}, "method": {"name": "Boltzmann equation at a constant relaxation time, on r²SCAN's bands with spin–orbit coupling and without rVV10", "program": "The DFT code and BoltzTraP2 26.3.1", "known_error": "In our only tests with gaps over 1 eV in r²SCAN, on three oxides and TiCoSb, whose gaps reach 2.2 eV, it fell short of all 14 measured coefficients, typically by a third. Our checks add no k-points between the lines that a note describes, so a value can occasionally be off by several times what they show, above all where many bands cross near an edge, as in a supercell."}, "notes": ["Each mass is that of one parabolic band with as many holes and the same conductivity or Seebeck coefficient.", "The values without an axis are for grains of all orientations side by side.", "While one sign of carrier conducts, the coefficient depends on how the relaxation time changes with energy, and not on its length. The second set of values has scattering in proportion to the density of states, which in doped crystals missed measurements by more, nearly always falling short, and sometimes had the wrong sign.", "Doping only moves the Fermi level in the static crystal's bands, which is crude at 10²¹ per cm³. Phonon drag and polarons are left out, and whether the crystal can be so doped or so heated isn't calculated.", "The remaining notes are on the crystal's structure and ground state.", "A real form can lie above another if it is made at high pressure or temperature. DFT can also misrank two forms, as r²SCAN puts rutile above anatase, and hcp Co above bcc.", "The gap of a halide in r²SCAN+rVV10 is typically 25 to 35% too narrow, by our tests."], "caution": "Some of these results are doubtful; see the notes after them.", "structure": {"cell": {"a": 11.279, "b": 4.675, "c": 7.753}, "sites": [["Sr", "4c", 0.1684, 0.25, 0.1377], ["Br", "4c", 0.3781, 0.25, 0.8833], ["Br", "4c", 0.3905, 0.25, 0.3817]], "relaxed_in": "r²SCAN+rVV10", "starting_structure": "a calculated one from the Materials Project"}, "values": {"net_doping_per_cm3": [1e+18, 1e+19, 1e+20, 1e+21], "seebeck_coefficient_microvolt_per_K": {"300 K": [633, 437, 255, 114], "600 K": [750, 552, 356, 171], "900 K": [798, 600, 402, 208]}, "seebeck_coefficient_with_scattering_by_density_of_states_microvolt_per_K": {"300 K": [513, 317, 137, 34], "600 K": [649, 451, 258, 94], "900 K": [722, 524, 327, 144]}, "seebeck_coefficient_by_axis_microvolt_per_K": {"a": {"300 K": [614, 418, 239, 114], "600 K": [750, 552, 356, 177], "900 K": [800, 601, 404, 210]}, "b": {"300 K": [647, 450, 266, 122], "600 K": [761, 563, 366, 180], "900 K": [799, 601, 402, 206]}, "c": {"300 K": [638, 442, 259, 109], "600 K": [743, 545, 348, 160], "900 K": [797, 599, 401, 209]}}, "conductivity_over_relaxation_time_1e18_per_ohm_m_s": {"300 K": [0.012, 0.12, 1.1, 8.5], "600 K": [0.0075, 0.075, 0.74, 6.3], "900 K": [0.0055, 0.054, 0.54, 4.9]}, "conductivity_over_relaxation_time_by_axis_1e18_per_ohm_m_s": {"a": {"300 K": [0.011, 0.11, 0.97, 6.6], "600 K": [0.0064, 0.064, 0.62, 5.3], "900 K": [0.0047, 0.046, 0.46, 4.2]}, "b": {"300 K": [0.0097, 0.097, 0.93, 7.6], "600 K": [0.0069, 0.069, 0.68, 6.0], "900 K": [0.0051, 0.051, 0.51, 4.6]}, "c": {"300 K": [0.015, 0.15, 1.4, 11], "600 K": [0.0094, 0.093, 0.92, 7.7], "900 K": [0.0066, 0.066, 0.65, 5.8]}}, "fermi_level_below_the_valence_band_top_eV": {"300 K": [-0.12, -0.06, 0.01, 0.1], "600 K": [-0.32, -0.2, -0.08, 0.06], "900 K": [-0.55, -0.37, -0.19, 0.0]}, "conductivity_mass_in_electron_masses": {"300 K": [2.4, 2.4, 2.6, 3.3], "600 K": [3.7, 3.7, 3.8, 4.4], "900 K": [5.2, 5.2, 5.2, 5.8]}, "seebeck_mass_in_electron_masses": {"300 K": [3.0, 3.0, 3.3, 4.2], "600 K": [3.7, 3.7, 3.7, 3.7], "900 K": [3.5, 3.5, 3.5, 3.4]}, "highest_power_factor_over_relaxation_time_1e10_W_per_m_K2_s": {"300 K": 11, "600 K": 19, "900 K": 21}, "doping_at_that_power_factor_per_cm3": {"300 K": 7e+20, "600 K": 9e+20, "900 K": 1e+21}, "seebeck_coefficient_at_that_power_factor_microvolt_per_K": {"300 K": 131, "600 K": 180, "900 K": 208}, "gap_of_these_bands_eV": 5.13}, "ground_state": {"method": "r²SCAN+rVV10", "program": "dft", "energy_above_hull_meV_per_atom": 12, "magnetic_order": "none"}, "notes_on_the_results": {"notes": ["The bands have a gap of 5.13 eV, against a gap of 5.20 eV without spin–orbit coupling. Without spin–orbit coupling the ground state has a narrower gap, of 5.08 eV, but these bands' own was kept.", "Within 0.3 eV of their top, the valence bands have maxima at Γ (one valley), at the zone-boundary point k = (0, 0, 0.5) (one valley, 0.09 eV lower), at the zone-boundary point k = (0, 0.5, 0) (one valley, 0.17 eV lower), at Γ (one valley, 0.20 eV lower) and further off at other points. Here k is in the reciprocal axes of the conventional cell. Valleys with a barrier of under 15 meV between them count as one. Where two bands cross, the interpolation can make the crossing look like a valley.", "The sums count the calculated bands' states within 1.2 eV of the band edges, with BoltzTraP2's limit on the Fermi function's argument (fd._FD_XMAX) set to 60. For the second set, our script finds the mean squared velocity at each energy in bins of 0.005 meV, on up to eight randomly shifted k-meshes.", "BoltzTraP2 interpolated the bands from 212 k-points that symmetry leaves distinct, and misses further points near the edges by about 1 meV. The crystal's lattice planes lie up to 11.3 Å apart, so each k-point near a band edge was put on a line of 12 across the zone, at right angles to those planes. As a check, the sums were repeated with lines of half as many, and with a Fourier series that is smoother from one line to the next, each time with other random shifts. That changes the given tables of Seebeck coefficients and conductivities by 3% or less, with a coefficient's size taken as at least 86 μV/K and at most 500.", "The highest power factor is sought among the dopings of 10¹⁷ to 10²¹ per cm³ that give the coefficient the carriers' own sign, and leave the Fermi level within 0.5 eV of the gap. At 900 K it is still rising at one of those limits.", "The remaining notes are on the crystal's structure and ground state.", "The crystal lies 12 meV per atom above another structure of this formula, a measured one (COD 1535424) in space group P4/n."]}, "run_times": {"this_property": ["r²SCAN single point, 2 runs (12 atoms): 7 s (30 k-points) and 11 s (96 k-points) on 4 vCPUs (AMD EPYC).", "r²SCAN single point with band energies (12 atoms, 30 k-points, bands at 62 k-points): 11 s on 16 vCPUs (AMD EPYC).", "r²SCAN single point with band energies (12 atoms, 30 k-points, bands at 10 k-points): 11 s on 4 vCPUs (AMD EPYC).", "r²SCAN+SOC single point with band energies, 3 runs (12 atoms, 30 k-points): from 10 s (bands at 26 k-points) to 34 s (bands at 49 k-points) on 16 vCPUs, summing to 71 s.", "r²SCAN+SOC single point with band energies (12 atoms, 30 k-points, bands at 144 k-points): 42 s on 16 vCPUs (Intel Xeon).", "BoltzTraP2, band interpolation and Boltzmann transport, 3 runs (12 atoms, 19 bands): from 19 s (150 irreducible k-points) to 20 s (212 irreducible k-points) on 4 vCPUs (AMD EPYC), summing to 59 s.", "BoltzTraP2, band interpolation and search for valleys (12 atoms, 19 bands, 74 irreducible k-points): 2 s on 4 vCPUs (AMD EPYC).", "Together these used 39 vCPU-minutes."]}}